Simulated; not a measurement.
{"formula": "CaP", "space_group": "P-62m", "property": "point defect", "of": {"defect": "N on P's site", "site": ["P", "2e", 0, 0, 0.3042]}, "method": {"name": "r²SCAN supercell at one k-point, searched from several starting structures in PBEsol, corrected for its size, and set against HSE06's band edges", "program": "VASP 6.6.1, with our DFT code for the band edges and the permittivity, and pydefect 0.10.1 for the correction"}, "notes": ["N₂ is taken as no richer than at 1000 K and 1 bar, and all else is at 0 K."], "values": {"host_band_gap_eV": 1.0, "stable_charges": [0], "transition_levels": [], "formation_energy_with_fermi_level_at_valence_band_top_eV": {"+2": 2.89, "+1": 2.22, "0": 1.93, "-1": 3.16, "-2": 4.01}, "formation_energy_with_fermi_level_in_mid_gap_eV": 1.93, "growth_for_these_energies": {"favours_the_defect": "most", "chemical_potentials_from_elements_at_0_K_eV": {"N": -1.24, "P": -0.87}, "in_equilibrium_with": ["solid Ca₅P₄ (structure by analogy)", "solid Ca₂PN₃ from the Materials Project"]}}, "structure": {"cell": {"a": 7.638, "c": 5.724}, "sites": [["Ca", "3f", 0.3083, 0, 0], ["Ca", "3g", 0.6428, 0, 0.5], ["P", "2e", 0, 0, 0.3042], ["P", "4h", "1/3", "2/3", 0.2007]], "relaxed_in": "r²SCAN", "starting_structure": "a calculated one from the Materials Project"}, "ground_state": {"method": "r²SCAN", "program": "our DFT code", "energy_above_hull_meV_per_atom": 0, "magnetic_order": "none"}, "notes_on_the_results": {"notes": ["Charges from +2 to −2 were calculated, in a supercell of 48 atoms whose images lie 9.5 Å apart. There, at one mean-value k-point, away from Γ, VASP relaxed 20 defect structures with PBEsol, and then, with r²SCAN, the best at each charge that the defect held. A relaxation stops, often at its first step in the second functional, once it is predicted to gain under 4 meV more in the first or 8 meV in the second, and that gain is counted. One that runs out of steps may have up to 50 meV left. The size correction (after Kumagai and Oba) uses a static permittivity of 10.0 to 15.3 by axis. Of two sites it is on the one that is lowest at a charge of 0, by 0.07 eV in PBEsol. Its other charges were started only there, and on another site its levels may differ.", "Aligned by the mean electrostatic potential, HSE06's valence-band top lies 0.22 eV below r²SCAN's, and its conduction-band bottom 0.18 eV above r²SCAN's, whose gap is 0.61 eV with the supercell's settings. Unless it is said below, a deep level stays put while those edges move, so its depth changes by that edge's shift.", "The defect is neutral at every Fermi level, with no level in the gap. No positive state was found to be stable in the gap (though the crossing (+1/0) lies only 0.29 eV inside the valence band). No negative state was found to be stable in the gap (though the crossing (0/−2) lies only 0.03 eV inside the conduction band).", "At a charge of 0, it has 1 P at 1.80 Å, where P had 1 P at 2.24 Å, and lies 0.5 Å off the site.", "At a charge of −2 it or the atoms near it can rearrange, but the best such structure that was found misses being stable by 0.07 eV where it comes nearest: it has 5 Ca at 2.37 to 2.67 Å, where P had 1 P at 2.24 Å (of which 1 P is now 3.11 Å away), and lies 0.6 Å off the site.", "At a charge of +2, +1 and −1, where it isn't stable, the last carriers may be the band's own, which only so small a cell holds near the defect. An electron that might trap itself beside it wasn't sought. Only the nearest neighbours are listed, so longer bonds may be left out.", "The remaining notes are on the crystal's structure and ground state.", "At its size, the gap in r²SCAN is typically 20 to 40% too narrow, by our tests, and can be under half the real one."], "on_the_method": {"known_error": "This sort of defect wasn't checked systematically, but donors' levels deeper than 0.1 eV were 0.4 eV from measured ones on average, and anion vacancies' 0.6 eV; formation energies were 0.5 eV off for Schottky and Frenkel pairs, nearly all in halides, and a like calculation of neutral oxygen vacancies was 0.8 eV off."}}, "run_times": {"this_property": ["Our DFT code, r²SCAN single point (12 atoms, 36 k-points): 12 s on 4 vCPUs (Intel Xeon).", "Our DFT code, HSE06 single point with band energies (12 atoms, 80 k-points, bands at 2 k-points): 78 s on 16 vCPUs (Intel Xeon).", "Our DFT code, r²SCAN single point with band energies (12 atoms, 80 k-points, bands at 4 k-points): 11 s on 4 vCPUs (Intel Xeon).", "Our DFT code, r²SCAN DFPT Γ-point phonons, permittivity and Born charges with their ground state (12 atoms, 96 k-points, 288-point k-mesh for the density and further k-points of its own for the field's response): 81 s on 16 vCPUs (AMD EPYC).", "pydefect, finite-size charge corrections, 35 runs: 2 to 7 s each on 4 vCPUs (AMD EPYC), summing to 2.0 min.", "Its runs, timed or not, include those on the perfect crystal, and any on an element, but not those behind its hull of competing phases."]}}